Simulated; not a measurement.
{"formula": "Mn2Fe", "space_group": "C2/c", "property": "surface energy and work function", "of": {"face": "(1 1 0)", "termination": "Mn, with Mn at 0.68 Å and Fe at 1.27 Å beneath it as cut"}, "method": {"name": "r²SCAN on a slab", "program": "dft", "known_error": "In our r²SCAN tests on four faces of Fe and Ni, work functions were 0.25 to 1.0 eV too low, and Fe's mean surface energy matched measurement; other magnets' are untested."}, "notes": ["The slab was started in the crystal's magnetic order, and no other was tried at the face.", "The surface stress is rough: in our test on one face of a metal, it went from 0.8 to 1.9 N/m with the mesh and the thickness.", "The moments are sizes, for each element's outermost atoms, however deep those lie. Each is within a sphere whose radius is about 0.4 of its atom's shortest bond, so a change in that bond at the face changes the value by that alone.", "The cut breaks 34.7 Mn–Mn (2.59 to 2.70 Å) and 29.8 Mn–Fe (2.64 to 2.77 Å) bonds per nm², for the two new faces together.", "The slab is bare and stoichiometric. A learned potential (PET-OMat) chose its cut and starting positions, from which r²SCAN relaxed it. A reconstruction may have been missed, and no other thickness was tried.", "The remaining notes are on the crystal's structure and ground state.", "r²SCAN puts the magnetic metals Cr, Fe and Co too low in energy beside many of their compounds, so one that has been made can seem unstable, most of all where that element is among its competing phases.", "r²SCAN can give a metal moments that are too large, or that the real one lacks, and can choose the wrong order.", "r²SCAN's large moments on Mn made several metals' volumes over 5% too large in our tests."], "caution": "The crystal's structure or ground state is in some doubt; see the notes after the results.", "values": {"surface_energy_J_per_m2": 2.1, "work_function_eV": 3.66, "tensile_surface_stress_averaged_over_directions_N_per_m": 1.2, "outer_atoms_move_out_from_slab_middle_A": {"Mn": 0.01}, "moment_within_spheres_of_topmost_atoms_μB": {"Mn": 3.98, "Fe": 2.5}, "their_moment_within_spheres_in_the_crystal_μB": {"Mn": 3.44, "Fe": 2.27}}, "structure": {"cell": {"a": 7.988, "b": 4.529, "c": 5.03, "beta": 121.46}, "sites": [["Mn", "8f", 0.1669, 0.0885, 0.252], ["Fe", "4e", 0, 0.579, 0.25]], "relaxed_in": "r²SCAN", "starting_structure": "a calculated one from the Alexandria database", "slab": {"atoms": 36, "thickness_A": 11.5, "surface_cell": {"a": 5.0, "b": 8.13, "gamma": 97.2}}}, "ground_state": {"method": "r²SCAN", "program": "dft", "energy_above_hull_meV_per_atom": 133, "magnetic_order": "antiferromagnetic"}, "notes_on_the_results": {"notes": ["The remaining notes are on the crystal's structure and ground state.", "Another structure of this formula, one from Alexandria in space group I4/mmm, lies 83 meV per atom below the crystal.", "In its magnetic order, a distortion strains the crystal by up to 2.4% and shifts atoms by up to 0.05 Å, which is averaged out in the structure that is given."]}, "run_times": {"this_property": ["The learned potential PET-OMat, first guess at the structure, which DFT may not use (12 atoms): 8 s on 4 vCPUs (Intel Xeon).", "The learned potential PET-OMat, screening and relaxations of candidate slabs, 3 runs (at most 96 atoms): from 57 s (1 face) to 93 s (14 faces) on 16 vCPUs, summing to 3.5 min.", "r²SCAN relaxation in a fixed cell, 3 runs (36 atoms, 40 k-points, spin-polarised, cell with vacuum): from 74 s (6 steps) to 3.4 min (8 steps) on 16 vCPUs, summing to 5.9 min.", "r²SCAN single point, 6 runs (spin-polarised): from 40 s (12 atoms, 1,344 k-points) to 3.5 min (36 atoms, 84 k-points, cell with vacuum) on 16 vCPUs, summing to 12 min.", "Together these used 5.6 vCPU-hours.", "These runs were for 3 cuts of its faces together."]}}